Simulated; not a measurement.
{"material": "amorphous Zr₅₇Ti₄₃ oxide", "family": "amorphous high-κ oxides", "design": {"base": "Zr", "second": "Ti", "second_percent": 43, "third": null, "third_percent": 0, "fourth": null, "fourth_percent": 0, "nitrogen": 0}, "nominal_atomic_percent": {"O": 66.67, "Ti": 14.33, "Zr": 19.0}, "method": "One cell of this glass, which learned potentials quenched from the melt and DFT then relaxed. One cell's values scatter about the glass's. Springs kept the hot anions from pairing. So fast a quench leaves more disorder than a real glass has, and the composition may really crystallise or unmix. VASP then calculated the cells in r²SCAN+rVV10 at one k-point, without spin. A cell counts as relaxed if no force is over 0.15 eV/Å. A learned potential proposes how the ions follow a strain or a field, and directions in which it slides are pinned. That can leave one cell's modulus a fifth too high. The moduli are Voigt's averages, an upper bound. Neighbours are counted within 1.32 times the cation's usual distance to its three nearest anions, and their means are over the cations. The mean bond length averages each kind of bond's median. The formation energy is from the elements' crystals and molecules, whose runs had their own cutoff and k-meshes, with no correction. The electrons' responses are plain r²SCAN's. The spectrum is of independent electrons on a finer mesh, with the empty bands raised by HSE06's shift. Tauc's line is fitted where α is 30,000 to 200,000 per cm, and no gap is given where it ends well below the cells' lowest transitions. The index is at 633 nm, from ε∞ in a finite field, with that spectrum's dispersion.", "check_against_measurements": {"summary": "Against measurements on dense films and bulk glasses of oxides and oxynitrides, this method's mean error, and its root-mean-square error in a change, were: density 1% low and 5% (45 cases); Young's modulus 18% low and 21% (29 cases); index 1% high and 3% (34 cases); dielectric constant κ 3% low and 37% (76 cases); Tauc gap 13% low and 23% (31 cases, and 1 with no value). Over amorphous materials of all sorts, they were 1% high and 2% for 50 bond lengths, and 1% high and 13% for 53 coordination numbers. No formation energy or thermal conductivity was compared.", "properties": {"density": {"bar": "met", "least_change_taken_as_resolved": "12%"}, "Young's modulus": {"bar": "missed, with an error in a change of 21% (23% among films), against a bar of 11% and 64% for predicting no change", "least_change_taken_as_resolved": "26%"}, "refractive index": {"bar": "missed, with an error in a change of 4.1% among films, against a bar of 3.5% and 19% for predicting no change", "least_change_taken_as_resolved": "7%"}, "dielectric constant κ": {"bar": "missed, with an error in a change of 37% (45% among films), against a bar of 15% and 90% for predicting no change", "least_change_taken_as_resolved": "57%"}, "Tauc gap": {"bar": "missed, with an error in a change of 23%, against a bar of 9% and 39% for predicting no change", "least_change_taken_as_resolved": "26%"}, "mean bond length": {"bar": "missed, with an error in a change of 2.7% among films, against a bar of 2% and 22% for predicting no change", "least_change_taken_as_resolved": "4%"}, "mean coordination number": {"bar": "missed, with an error in a change of 13% (15% among films), against a bar of 10% and 69% for predicting no change", "least_change_taken_as_resolved": "17%"}}}, "known_limit": "In the comparison with measurements, five of nine films with much La or Zr had a calculated κ of 1.6 to 1.8 times the measured one, though two of LaLuO₃ had a third too little. So a rise in κ that comes from adding either may not be real.", "atoms_in_the_cell": {"O": 66, "Ti": 14, "Zr": 19}, "density_g_per_cm3": 4.854, "youngs_modulus_gpa": 106.29, "mean_coordination": 5.909, "mean_bond_length_angstrom": 2.052, "formation_energy_ev_per_atom": -3.496, "static_dielectric_constant": 30.575, "refractive_index": 2.282, "tauc_gap_ev": 4.325, "bulk_modulus_gpa": 109.985, "shear_modulus_gpa": 39.692, "electronic_dielectric_constant": 4.973, "hse06_gap_between_levels_at_gamma_ev": 4.512, "failures": [], "structure_from_the_learned_potential": {"cubic_cell_side_angstrom": 10.584, "positions_angstrom": {"O": [[2.275, 8.782, 2.758], [7.676, 3.569, 3.387], [3.497, 5.384, 1.882], [8.633, 1.525, 8.761], [4.171, 7.778, 5.948], [5.951, 5.623, 1.813], [4.879, 2.207, 4.348], [8.801, 10.295, 6.657], [1.049, 5.04, 7.083], [0.54, 0.501, 7.658], [2.166, 2.038, 4.029], [0.22, 8.961, 10.544], [0.888, 6.785, 5.363], [2.532, 4.142, 5.267], [3.613, 1.838, 9.725], [0.65, 6.476, 2.356], [6.105, 3.046, 0.53], [10.397, 8.62, 3.742], [0.774, 3.919, 1.688], [1.767, 2.694, 7.697], [9.825, 2.246, 3.056], [8.909, 6.083, 3.924], [7.885, 4.149, 9.221], [7.361, 1.401, 4.715], [2.404, 7.462, 7.764], [5.067, 8.073, 2.66], [0.001, 3.814, 9.621], [0.882, 1.182, 10.053], [8.77, 2.768, 0.905], [5.038, 4.676, 4.215], [6.411, 1.916, 6.926], [7.032, 4.56, 6.49], [10.517, 4.233, 4.588], [7.911, 9.472, 9.154], [8.895, 5.404, 0.951], [0.904, 0.341, 2.192], [3.759, 2.861, 1.622], [10.451, 8.694, 8.073], [6.194, 1.044, 9.602], [6.662, 7.076, 7.439], [6.636, 9.322, 4.98], [0.437, 0.74, 5.094], [3.638, 0.896, 7.373], [8.914, 7.699, 5.888], [1.703, 9.251, 5.669], [6.451, 0.929, 2.23], [4.448, 10.16, 10.554], [5.199, 3.55, 8.655], [6.395, 6.864, 4.483], [2.813, 4.618, 9.92], [8.332, 8.049, 1.932], [2.37, 9.742, 8.821], [9.471, 2.637, 6.348], [3.081, 6.531, 4.069], [3.87, 10.306, 5.054], [9.293, 0.358, 0.707], [3.976, 0.136, 2.473], [9.288, 5.913, 7.775], [2.627, 7.564, 0.202], [4.422, 5.415, 7.118], [5.325, 9.362, 7.827], [8.62, 10.248, 3.246], [5.874, 8.253, 0.1], [8.41, 6.985, 9.741], [0.653, 6.253, 9.717], [5.847, 5.767, 9.787]], "Ti": [[5.069, 1.821, 8.233], [1.359, 7.428, 3.678], [4.915, 6.325, 3.245], [5.983, 5.191, 7.902], [2.257, 1.11, 8.762], [0.077, 10.002, 6.328], [9.322, 5.279, 9.654], [7.668, 2.592, 10.092], [8.275, 1.461, 6.886], [8.172, 1.418, 3.037], [1.442, 4.239, 8.653], [1.475, 7.992, 9.258], [5.935, 7.866, 5.936], [6.049, 9.62, 9.458]], "Zr": [[9.878, 10.456, 9.321], [3.85, 8.812, 1.312], [5.5, 0.271, 4.039], [8.274, 8.18, 3.995], [3.355, 9.383, 7.002], [9.419, 4.446, 2.755], [4.869, 1.352, 0.918], [0.908, 2.778, 5.618], [2.772, 6.031, 6.104], [1.698, 5.61, 0.852], [0.165, 2.001, 1.194], [6.494, 3.398, 4.976], [7.194, 6.843, 0.747], [2.095, 10.566, 3.94], [8.547, 7.863, 7.916], [9.832, 5.748, 5.814], [4.739, 4.517, 0.283], [3.477, 3.51, 3.544], [10.095, 9.424, 1.796]]}}, "structure_relaxed_by_dft": {"cubic_cell_side_angstrom": 10.578, "positions_angstrom": {"O": [[2.245, 8.784, 2.742], [7.666, 3.572, 3.375], [3.481, 5.385, 1.891], [8.634, 1.524, 8.751], [4.17, 7.769, 5.93], [5.935, 5.619, 1.802], [4.866, 2.214, 4.327], [8.799, 10.283, 6.668], [1.032, 5.03, 7.089], [0.554, 0.488, 7.638], [2.15, 2.048, 4.007], [0.236, 8.962, 10.536], [0.872, 6.766, 5.361], [2.543, 4.126, 5.295], [3.608, 1.833, 9.72], [0.655, 6.504, 2.338], [6.111, 3.043, 0.511], [10.381, 8.621, 3.756], [0.796, 3.917, 1.716], [1.763, 2.679, 7.687], [9.814, 2.233, 3.059], [8.902, 6.077, 3.917], [7.9, 4.156, 9.226], [7.341, 1.397, 4.71], [2.403, 7.459, 7.75], [5.04, 8.068, 2.688], [0.042, 3.841, 9.647], [0.874, 1.188, 10.037], [8.786, 2.776, 0.899], [5.023, 4.683, 4.221], [6.401, 1.909, 6.925], [7.024, 4.572, 6.486], [10.526, 4.229, 4.576], [7.901, 9.475, 9.141], [8.897, 5.404, 0.946], [0.912, 0.346, 2.179], [3.778, 2.875, 1.614], [10.446, 8.685, 8.071], [6.185, 1.035, 9.597], [6.654, 7.083, 7.443], [6.627, 9.303, 4.978], [0.441, 0.731, 5.081], [3.626, 0.895, 7.362], [8.905, 7.69, 5.884], [1.7, 9.228, 5.644], [6.454, 0.91, 2.22], [4.44, 10.15, 10.555], [5.206, 3.54, 8.648], [6.401, 6.83, 4.466], [2.828, 4.638, 9.913], [8.342, 8.042, 1.931], [2.37, 9.731, 8.835], [9.451, 2.647, 6.334], [3.061, 6.526, 4.066], [3.875, 10.298, 5.064], [9.291, 0.348, 0.708], [3.965, 0.14, 2.482], [9.271, 5.906, 7.772], [2.628, 7.557, 0.193], [4.412, 5.428, 7.133], [5.293, 9.361, 7.858], [8.617, 10.234, 3.253], [5.876, 8.25, 0.13], [8.425, 7.003, 9.743], [0.637, 6.279, 9.718], [5.86, 5.766, 9.777]], "Ti": [[5.059, 1.807, 8.228], [1.35, 7.428, 3.692], [4.895, 6.314, 3.233], [5.979, 5.189, 7.916], [2.248, 1.089, 8.755], [0.08, 9.985, 6.299], [9.342, 5.305, 9.634], [7.676, 2.598, 10.084], [8.262, 1.459, 6.877], [8.171, 1.407, 3.034], [1.472, 4.224, 8.642], [1.479, 7.995, 9.255], [5.938, 7.826, 5.904], [6.047, 9.612, 9.471]], "Zr": [[9.87, 10.448, 9.31], [3.836, 8.805, 1.314], [5.501, 0.277, 4.041], [8.27, 8.184, 3.995], [3.357, 9.362, 6.984], [9.412, 4.444, 2.75], [4.872, 1.35, 0.919], [0.913, 2.774, 5.616], [2.765, 6.031, 6.105], [1.68, 5.608, 0.846], [0.18, 2.002, 1.198], [6.484, 3.407, 4.965], [7.208, 6.833, 0.751], [2.108, 10.567, 3.924], [8.538, 7.866, 7.908], [9.801, 5.723, 5.807], [4.736, 4.515, 0.294], [3.446, 3.524, 3.534], [10.098, 9.407, 1.797]]}}, "run_times": ["melt and quench on the learned potential PET-MAD-S 1.6 (with VASP's single points, to correct its pressure), 6 runs (99 to 102 atoms): 5,077 to 9,983 s each on 4 vCPUs (AMD EPYC).", "r²SCAN+rVV10 relaxation in VASP, 6 runs (99 to 102 atoms): 712 to 1,069 s each on 16 vCPUs (AMD EPYC, Intel Xeon).", "r²SCAN response to a field in VASP, 4 runs (99 to 102 atoms): 1,894 to 2,543 s each on 16 vCPUs (AMD EPYC).", "r²SCAN+rVV10 force constants in VASP, 4 runs (99 to 102 atoms): 673 to 1,134 s each on 16 vCPUs (AMD EPYC, Intel Xeon).", "r²SCAN+rVV10 elastic constants in VASP, 5 runs (99 to 102 atoms): 863 to 1,939 s each on 16 vCPUs (AMD EPYC, Intel Xeon).", "HSE06 levels in VASP, 4 runs (99 to 102 atoms): 214 to 409 s each on 16 vCPUs (AMD EPYC, Intel Xeon).", "r²SCAN optical spectrum in VASP, 4 runs (99 to 102 atoms): 408 to 955 s each on 16 vCPUs (AMD EPYC, Intel Xeon).", "r²SCAN+rVV10 elastic constants in VASP, with no result: 1,413 s on 16 vCPUs (AMD EPYC)."]}